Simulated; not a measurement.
{"material": "amorphous SiO₂/largely crystalline HfO₂ with an oxide layer of 50% Al and 50% Ti, at 3.6×10¹⁴ cations/cm²", "family": "thinner and thicker dipole layers between amorphous silica and largely crystalline hafnia", "design": {"dopant": "Al", "codopant": "Ti", "share": 50, "cations": 4}, "added_cations_1e14_per_cm2": {"Al": 1.81, "Ti": 1.81}, "method": "Learned potentials made this structure. NEP89 quenched the two films, and PET-MAD relaxed them, and then, with every mass set to 25 u, melted the middle of the stack at 5000 K, held it at 3200 K for 4.5 ps, cooled it to 1400 K in 9 ps and then to 100 K, and relaxed it. r²SCAN at 500 eV (PAW, Γ point, dipole correction) then relaxed it for up to 12 steps, towards 0.12 eV/Å. Atoms tagged 0 stayed where the potentials put them, and those tagged 2 moved as one body. The undoped stacks' and crystalline oxides' values were calculated beforehand in the DFT code, with the same PAW files. A threshold shift is the vacuum step of a blank, which is the same stack with a layer of HfO₂, less this stack's. The blank's layer has as many cations as this one. What HSE06 adds to the blank is taken from a blank with eight. No cell was tested for whether bonds still join the silica to the hafnia.", "check_against_measurements": "At this dose the method failed its check. With La, Al and Y, mean shifts from the blank were 0.165 V off, where predicting no shift gives 0.166, though the three came out in the measured order. From the stack with no layer, which wasn't the check's zero, they were 0.05 V off. The measured values were interpolated or scaled from other doses, and the other elements and quantities are unchecked at this one. Measured with Al alone, in other stacks: +40 mV for each 10¹⁴/cm² (Suarez-Segovia et al., IEEE Electron Device Letters), and +0.12 V for 0.56 nm of its oxide (Zheng et al., IEEE Transactions on Electron Devices, 2022). Measured with Ti alone, in other stacks: about +0.25 V for 1 nm of its oxide (Maeng et al., Applied Physics Letters 96, 082905, 2010).", "limits": "There is no silicon channel, gate metal or fixed charge, and the layer was put at the interface by hand. The potentials have no explicit long-range electrostatics. PET-MAD's energies favour large dipoles more than r²SCAN's do, so it probably exaggerates differences between layers. The slab's free faces can set its gap. The melt's height is fixed by an assumed volume for each oxide, which the added thickness mostly repeats.", "note": "This is one small glass. Its step scatters from glass to glass by 0.6 to 1.2 V, depending on the layer, so only the mean of many is a prediction. A state's shares are as the DFT code divides it among the atoms, and another division would give other shares.", "zero_of_the_shifts": "The blank only adds HfO₂ to HfO₂, which should shift nothing, yet its vacuum step lies 0.21 ± 0.05 V from that of the stack with no layer, for an unknown cause. So the zero of these shifts is unsure by about that much, and those from the blank were mostly more negative than the measured ones.", "threshold_shift_of_all_cells_V": {"mean": 0.027, "standard_error": 0.071, "cells": 127, "mean_from_the_stack_with_no_layer": 0.244}, "r2SCAN": {"vacuum_step_hafnia_less_silica_eV": -0.406, "slab_gap_eV": 2.739, "highest_filled_state_shares": {"O": 0.95, "Si": 0.0, "Hf": 0.05, "Ti": 0.0, "Al": 0.0}, "lowest_empty_state_shares": {"O": 0.2, "Si": 0.02, "Hf": 0.01, "Ti": 0.77, "Al": 0.01}, "threshold_shift_V": -0.975, "largest_force_left_eV_per_angstrom": 0.09, "dopants": {"Al": {"effective_coordination_number": 4.1, "oxygen_bond_angstrom": 1.779, "share_of_its_oxygens_on_Si": 0.78, "share_of_its_oxygens_on_Hf": 0.44}, "Ti": {"effective_coordination_number": 3.68, "oxygen_bond_angstrom": 1.84, "share_of_its_oxygens_on_Si": 0.56, "share_of_its_oxygens_on_Hf": 0.44}}, "Si_O_Si_bridges": 41, "oxygens_on_one_Si": 14, "O_O_bonds": 0}, "structure_from_the_learned_potentials": {"cell_angstrom": [10.5, 10.5, 28.0], "elements": "O O Si O O O O O O O Si O O O Si Si O O Si Si O O Si Si O O Si O Si Si O Si Si Si Si Si O Si Si O Si O Si O O O O O Si O O O O O O Si O O O O O O O Si O O Si O O O O O Hf O O Hf O O O O O Hf Hf Hf O Hf O O O O Hf O O O Hf O O Hf Hf O O O O O O O Hf O O O Hf Hf Hf O O O O O O O O Hf O O O Hf Hf Hf O Hf O Hf O O Hf O O O O Hf Hf Hf O O Ti Ti O O O O Al Al O O O", "tags": "01011101001011010000100101111100011100000000010100001111011111011111100021121221221111222221221111221121121221112112212122112112122221121122122111111111111", "positions_angstrom": [[8.918, 8.432, 8.57], [3.355, 0.123, 12.615], [9.775, 1.052, 7.336], [7.501, 9.578, 10.337], [1.518, 8.488, 12.351], [5.488, 0.533, 11.212], [4.837, 8.443, 8.168], [10.339, 6.776, 13.52], [6.283, 1.078, 8.784], [0.777, 1.049, 6.749], [6.163, 8.475, 13.724], [5.702, 6.305, 5.74], [1.16, 9.677, 9.965], [5.071, 6.726, 10.204], [7.134, 6.383, 6.612], [3.012, 1.337, 13.679], [3.78, 4.45, 5.485], [2.109, 9.531, 5.624], [1.842, 8.138, 6.466], [5.511, 2.351, 8.138], [7.375, 7.324, 13.745], [2.535, 3.349, 7.438], [4.111, 5.93, 6.135], [7.957, 5.152, 10.295], [6.579, 3.515, 7.916], [1.741, 2.165, 13.025], [0.718, 0.759, 9.949], [3.563, 5.061, 11.316], [1.238, 7.612, 13.674], [8.493, 8.295, 10.089], [4.159, 5.885, 7.759], [8.142, 3.76, 7.638], [2.794, 3.078, 9.008], [0.215, 1.667, 12.842], [2.019, 5.35, 10.86], [0.926, 8.317, 10.849], [8.94, 2.442, 7.037], [2.239, 0.499, 6.322], [9.228, 8.556, 6.98], [8.087, 7.658, 6.21], [5.133, 6.892, 8.603], [8.111, 5.044, 6.612], [3.501, 2.99, 6.174], [4.367, 2.756, 9.207], [4.866, 2.257, 6.664], [0.081, 1.007, 11.395], [2.849, 6.98, 5.817], [6.431, 4.632, 10.81], [3.508, 9.333, 8.497], [3.264, 0.193, 7.603], [6.653, 6.576, 8.154], [2.259, 8.384, 8.034], [7.951, 6.762, 10.278], [1.601, 6.891, 10.367], [1.04, 4.914, 12.032], [4.4, 9.913, 11.594], [0.204, 7.961, 6.522], [1.986, 4.342, 9.601], [7.687, 1.743, 10.997], [5.255, 5.8, 12.949], [5.204, 8.701, 12.373], [0.474, 6.587, 16.359], [8.663, 4.085, 9.148], [6.795, 0.574, 10.287], [3.714, 9.52, 10.135], [9.809, 8.289, 11.02], [5.097, 5.558, 11.361], [1.948, 1.753, 9.566], [10.235, 0.588, 13.987], [9.102, 10.183, 6.727], [2.8, 1.732, 5.391], [9.939, 0.973, 8.956], [10.356, 8.049, 22.182], [5.148, 0.001, 18.921], [8.633, 5.431, 19.002], [6.856, 2.801, 22.184], [1.526, 5.031, 18.781], [1.609, 4.094, 22.556], [3.356, 1.325, 20.795], [9.191, 4.845, 14.476], [10.354, 9.3, 20.598], [3.356, 2.799, 22.182], [3.427, 4.714, 17.825], [10.296, 9.843, 18.441], [7.876, 2.066, 15.498], [5.605, 2.774, 15.368], [8.606, 1.655, 22.609], [3.356, 6.576, 20.797], [6.857, 6.575, 20.796], [8.604, 9.344, 22.556], [8.606, 5.463, 21.084], [8.583, 0.167, 19.014], [10.357, 6.578, 20.793], [1.605, 1.653, 22.607], [8.666, 3.807, 16.081], [6.792, 4.13, 16.712], [4.3, 2.232, 13.962], [10.031, 6.642, 18.068], [3.356, 8.05, 22.183], [5.106, 1.653, 22.608], [2.369, 0.796, 15.06], [7.125, 10.181, 16.74], [10.355, 1.327, 20.796], [10.063, 3.259, 17.431], [8.422, 6.078, 16.593], [5.106, 6.903, 22.608], [4.253, 6.121, 14.661], [6.855, 9.299, 20.6], [10.355, 4.05, 20.602], [6.282, 7.546, 17.968], [6.911, 9.35, 18.456], [8.29, 0.018, 15.289], [6.857, 8.048, 22.183], [1.385, 0.783, 18.905], [1.003, 8.113, 18.375], [5.102, 4.094, 22.557], [8.602, 4.095, 22.558], [2.46, 6.625, 14.081], [6.856, 1.326, 20.796], [9.67, 2.912, 12.934], [8.608, 6.903, 22.609], [5.106, 0.213, 21.083], [2.887, 9.632, 17.087], [9.086, 8.602, 15.254], [3.356, 4.05, 20.598], [0.829, 2.976, 18.833], [6.874, 5.717, 18.081], [1.605, 0.214, 21.081], [4.816, 1.619, 16.686], [5.106, 5.464, 21.084], [5.105, 9.344, 22.557], [8.604, 0.214, 21.083], [6.856, 4.048, 20.6], [8.92, 8.266, 18.279], [3.566, 0.744, 17.919], [1.604, 9.344, 22.554], [6.902, 9.896, 14.004], [5.04, 5.15, 18.834], [3.356, 9.298, 20.599], [10.356, 2.799, 22.184], [2.052, 7.877, 16.682], [1.605, 5.464, 21.084], [1.605, 6.903, 22.608], [6.738, 3.188, 13.505], [7.839, 3.084, 12.222], [8.82, 6.947, 14.834], [5.136, 7.861, 14.858], [3.398, 6.462, 16.766], [2.653, 2.81, 17.933], [10.284, 0.033, 16.553], [0.889, 10.443, 15.19], [10.074, 4.919, 12.925], [4.358, 4.388, 15.827], [1.304, 8.726, 14.893], [8.74, 4.779, 11.679]]}, "structure_after_r2SCAN": {"cell_angstrom": [10.5, 10.5, 28.0], "elements": "O O Si O O O O O O O Si O O O Si Si O O Si Si O O Si Si O O Si O Si Si O Si Si Si Si Si O Si Si O Si O Si O O O O O Si O O O O O O Si O O O O O O O Si O O Si O O O O O Hf O O Hf O O O O O Hf Hf Hf O Hf O O O O Hf O O O Hf O O Hf Hf O O O O O O O Hf O O O Hf Hf Hf O O O O O O O O Hf O O O Hf Hf Hf O Hf O Hf O O Hf O O O O Hf Hf Hf O O Ti Ti O O O O Al Al O O O", "tags": "01011101001011010000100101111100011100000000010100001111011111011111100021121221221111222221221111221121121221112112212122112112122221121122122111111111111", "positions_angstrom": [[8.918, 8.432, 8.57], [3.393, 0.151, 12.596], [9.775, 1.052, 7.336], [7.515, 9.593, 10.336], [1.573, 8.529, 12.281], [5.511, 0.561, 11.2], [4.837, 8.443, 8.168], [10.412, 6.825, 13.45], [6.283, 1.078, 8.784], [0.777, 1.049, 6.749], [6.237, 8.514, 13.642], [5.702, 6.305, 5.74], [1.161, 9.678, 9.907], [5.078, 6.742, 10.199], [7.134, 6.383, 6.612], [3.085, 1.41, 13.614], [3.78, 4.45, 5.485], [2.109, 9.531, 5.624], [1.842, 8.138, 6.466], [5.511, 2.351, 8.138], [7.44, 7.357, 13.618], [2.535, 3.349, 7.438], [4.111, 5.93, 6.135], [7.964, 5.183, 10.275], [6.579, 3.515, 7.916], [1.818, 2.229, 12.936], [0.731, 0.757, 9.925], [3.595, 5.061, 11.274], [1.303, 7.672, 13.62], [8.5, 8.312, 10.091], [4.159, 5.885, 7.759], [8.142, 3.76, 7.638], [2.794, 3.078, 9.008], [0.295, 1.722, 12.788], [2.054, 5.368, 10.83], [0.943, 8.326, 10.806], [8.94, 2.442, 7.037], [2.239, 0.499, 6.322], [9.228, 8.556, 6.98], [8.087, 7.658, 6.21], [5.133, 6.892, 8.603], [8.111, 5.044, 6.612], [3.501, 2.99, 6.174], [4.367, 2.756, 9.207], [4.866, 2.257, 6.664], [0.123, 1.004, 11.377], [2.849, 6.98, 5.817], [6.452, 4.645, 10.772], [3.508, 9.333, 8.497], [3.264, 0.193, 7.603], [6.653, 6.576, 8.154], [2.259, 8.384, 8.034], [7.935, 6.791, 10.27], [1.616, 6.898, 10.324], [1.091, 4.936, 12.009], [4.425, 9.937, 11.573], [0.204, 7.961, 6.522], [1.989, 4.349, 9.583], [7.743, 1.745, 10.952], [5.293, 5.807, 12.918], [5.235, 8.716, 12.318], [0.562, 6.654, 16.229], [8.663, 4.085, 9.148], [6.816, 0.587, 10.28], [3.718, 9.544, 10.125], [9.829, 8.288, 11.0], [5.124, 5.564, 11.34], [1.955, 1.752, 9.547], [10.327, 0.658, 13.938], [9.102, 10.183, 6.727], [2.8, 1.732, 5.391], [9.939, 0.973, 8.956], [10.441, 8.13, 22.044], [5.231, 0.072, 18.786], [8.718, 5.494, 18.871], [6.94, 2.882, 22.046], [1.592, 5.093, 18.654], [1.693, 4.175, 22.418], [3.44, 1.407, 20.657], [9.231, 4.894, 14.388], [10.439, 9.381, 20.46], [3.441, 2.881, 22.044], [3.506, 4.768, 17.744], [10.371, 9.894, 18.331], [7.948, 2.125, 15.386], [5.673, 2.827, 15.291], [8.691, 1.736, 22.471], [3.44, 6.658, 20.659], [6.942, 6.657, 20.658], [8.689, 9.425, 22.418], [8.691, 5.544, 20.946], [8.668, 0.246, 18.882], [10.442, 6.659, 20.655], [1.69, 1.734, 22.469], [8.728, 3.853, 15.984], [6.856, 4.193, 16.604], [4.376, 2.306, 13.861], [10.105, 6.701, 17.932], [3.441, 8.131, 22.046], [5.19, 1.735, 22.47], [2.436, 0.908, 15.005], [7.199, 10.233, 16.596], [10.44, 1.408, 20.658], [10.168, 3.314, 17.29], [8.488, 6.146, 16.474], [5.191, 6.985, 22.47], [4.32, 6.179, 14.633], [6.94, 9.38, 20.462], [10.44, 4.132, 20.464], [6.369, 7.612, 17.865], [6.989, 9.426, 18.325], [8.376, 0.071, 15.167], [6.942, 8.13, 22.045], [1.461, 0.839, 18.782], [1.076, 8.155, 18.262], [5.186, 4.175, 22.419], [8.687, 4.177, 22.42], [2.543, 6.705, 14.018], [6.941, 1.408, 20.659], [9.743, 2.961, 12.862], [8.693, 6.984, 22.471], [5.19, 0.294, 20.946], [2.922, 9.716, 16.973], [9.154, 8.658, 15.12], [3.44, 4.131, 20.46], [0.901, 3.041, 18.715], [6.948, 5.783, 17.975], [1.689, 0.295, 20.943], [4.882, 1.655, 16.572], [5.19, 5.545, 20.946], [5.19, 9.425, 22.419], [8.689, 0.296, 20.945], [6.94, 4.13, 20.462], [8.997, 8.335, 18.153], [3.624, 0.81, 17.819], [1.689, 9.425, 22.416], [6.984, 9.938, 13.875], [5.125, 5.224, 18.724], [3.441, 9.379, 20.461], [10.441, 2.881, 22.046], [2.136, 7.936, 16.59], [1.69, 5.545, 20.946], [1.689, 6.984, 22.471], [6.81, 3.243, 13.418], [7.915, 3.106, 12.158], [8.876, 6.999, 14.732], [5.24, 7.903, 14.801], [3.487, 6.525, 16.695], [2.735, 2.867, 17.837], [10.34, 0.084, 16.455], [0.983, 10.514, 15.135], [10.119, 4.968, 12.867], [4.416, 4.426, 15.767], [1.375, 8.804, 14.813], [8.783, 4.827, 11.635]]}, "run_times": ["melt and quench of 2 cells with the learned potential PET-MAD, 64 runs (155 atoms): 1,878 to 4,129 s each on 4 vCPUs (AMD EPYC, Intel Xeon).", "r²SCAN relaxation, 128 runs (155 atoms): 105 to 705 s each on 16 vCPUs (AMD EPYC, Intel Xeon).", "HSE06 single point, 4 runs (155 atoms): 358 to 824 s each on 16 vCPUs (AMD EPYC, Intel Xeon)."]}